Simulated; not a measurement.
{"formula": "OsP4", "space_group": "P-1", "property": "band gap under pressure", "method": {"name": "r²SCAN, from cells of slightly less and more volume with the shape and atoms relaxed, at 0 K", "program": "dft", "known_error": "In our tests of r²SCAN on nine mostly stiff crystals without moments, the gap's dE/d ln V was on average 1.0 eV from the measured one and its dE/dP 7 meV per GPa, though a soft crystal's error per GPa can be many times that."}, "notes": ["The slopes leave out spin–orbit coupling, which can change them.", "The remaining notes are on the crystal's structure and ground state.", "The gap in r²SCAN is typically 20 to 30% too narrow, by our tests."], "caution": "Some of these results are doubtful; see the notes after them.", "structure": {"cell": {"a": 4.735, "b": 7.177, "c": 7.567, "alpha": 111.22, "beta": 90.36, "gamma": 100.45}, "sites": [["Os", "1a", 0, 0, 0], ["Os", "2i", 0.0594, 0.6281, 0.3284], ["P", "2i", 0.1788, 0.1615, 0.7849], ["P", "2i", 0.2057, 0.7037, 0.8767], ["P", "2i", 0.2724, 0.4271, 0.4509], ["P", "2i", 0.3412, 0.9138, 0.5611], ["P", "2i", 0.3915, 0.1701, 0.2311], ["P", "2i", 0.4008, 0.6334, 0.1007]], "relaxed_in": "r²SCAN", "starting_structure": "a calculated one from the Materials Project"}, "values": {"gap_slope_with_pressure_meV_per_GPa": 4.6, "gap_slope_with_log_volume_eV": -0.79, "least_direct_gap_slope_with_log_volume_eV": null, "hydrostatic_bulk_modulus_GPa": 173}, "ground_state": {"method": "r²SCAN", "program": "dft", "energy_above_hull_meV_per_atom": 0, "band_gap_eV": 1.47, "band_gap_with_spin_orbit_eV": 1.46, "magnetic_order": "none"}, "notes_on_the_results": {"notes": ["With 2% less and more volume (steps of 0.02 in ln V), and the shape and atoms relaxed, the pressure changes by +3.63 and −3.31 GPa, which is a bulk modulus of 173 GPa. Each 1% of volume changes a by 0.34%, b by 0.33% and c by 0.34%, and the angles too.", "The r²SCAN gap changes by +14 meV when squeezed and by −17 meV when stretched, so dE/d ln V is −0.79 eV and dE/dP is 4.6 meV per GPa.", "The least direct gap changes by +19 meV when squeezed and by −38 meV when stretched. Those make no single slope. The squeezed side alone gives a dE/d ln V of −0.96 eV and the stretched side −1.91, and neither counts as a result.", "A slope of under 1 eV in the volume is within the method's error, so even its sign is unsure."]}, "run_times": {"this_property": ["r²SCAN relaxation in a fixed cell, 9 runs (15 atoms, 180 k-points): from 17 s (2 steps) to 38 s (5 steps) on 16 vCPUs (AMD EPYC), summing to 3.5 min.", "r²SCAN single point with band energies, 3 runs (15 atoms, 45 k-points): from 8 s (bands at 66 k-points) to 11 s (bands at 78 k-points) on 16 vCPUs (AMD EPYC), summing to 28 s.", "Together these used 64 vCPU-minutes."]}}